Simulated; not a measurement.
{"film": "amorphous In–Ga–Zn oxide (In:Ga:Zn = 1:4:1)", "defect": "an oxygen vacancy", "method": "Plane-wave PAW DFT in VASP 6.6.1, with the potentials In_d, Ga_d_GW, Zn, O and H, at 450 eV, in a periodic amorphous cell of about 72 metal atoms, made self-consistent at the one k-point (¼, ¼, ¼). Each run begins with a rough one in PBEsol, which in a charged cell gives a BRMIX warning, as it starts from neutral atoms. Every run is a single point at a structure that r²SCAN relaxed in our DFT code, in a cell that a learned potential had quenched. A defect's structure is a minimum from a search about one site. It needn't be the lowest there, nor its charge the stable one. The cell has one defect for about 100 O, and a uniform background cancels any charge. Its O are matched to the perfect film's by the least movement, which also names any vacant site, and a distance from the defect is from the nearest of that site and its H. The O K edge is the absorption of X-rays by one O's 1s electron, in the dipole approximation, as the mean of three polarisations. The cell is made self-consistent, without spin, with a whole 1s electron or half of one taken from that O and from the cell, in the meta-GGA r²SCAN or LAK. With that density held, the empty levels are found at four special k-points. A line's energy is its level, plus the cost in total energy of the whole hole in the same functional, plus one constant for each method, which puts crystalline ZnO's highest peak at 537.6 eV, the median of seven published spectra, which span 1.1 eV. Lines are Gaussians, 1 eV wide at half height, and there are no vibrations or excitations of a second electron. Everything is for 528 to 548 eV. The edge is where the cross-section first reaches 0.25 Mb, the mean energy is weighted by it, and a peak is a maximum that stands out by 3% of the highest. An initial-state shift is the depth of r²SCAN's 1s level with no hole, less the mean in the perfect cell. For that, the levels of the half of the atoms that lie furthest from the defect are aligned with the perfect cell's. The O is the hydroxyl's, or at a vacancy the one within 4 Å whose level the vacancy changes most, up or down. It's compared with the O at the same site of the perfect film. A film's spectrum would be the mean over all its O. In, Ga and Zn count as bonded to O within 2.65, 2.35 and 2.5 Å, and to H within 2.45, 2.2 and 2.25, and H to O within 1.3.", "film's_making": "The film is modelled by 8 cubic, periodic and stoichiometric cells of 174 atoms, with no surface and no hydrogen of their own. A learned potential cooled each from a melt, at 10 K/ps from 1,900 to 700 K, at no pressure. r²SCAN relaxed the cells to zero pressure, though a cube keeps a shear stress of about 1 GPa, and aged them: it put a vacancy (neutral, and +2) or a proton at each O, or a hydride beside each metal atom, relaxed, undid that and relaxed again, and kept any form that was over 0.04 eV lower with no O–O or metal–metal bond. A wider search can still find lower ones. A sputtered or ALD film isn't made so, and its structure may differ.", "known_errors": "At three sites in r²SCAN with a whole hole, a 3×3×3 mesh in place of the four k-points changed the cross-section by 1% on average, and moved the edge and peaks by at most 0.1 eV, though a faint peak can come or go. No larger cell was tried, and no second code has repeated a spectrum.", "lab_check": "Six measured peaks of crystalline β-Ga₂O₃, In₂O₃ and Mg(OH)₂ were compared with our nearest ones. On the scale that we had fixed beforehand, from the highest peaks of ZnO and MgO, r²SCAN's with a whole hole were 1.0 eV off on average, or 30% of the peaks' spacing, which misses our bar of 15%. That matched different peaks of MgO, so after seeing the spectra we set the scale here on ZnO alone. On it the miss is 0.5 eV (15%) with a whole hole in either functional, which is no fresh test. Half a hole does as well on the oxides, but gives no separate first peak in the hydroxide. The heights weren't checked, and we found no measured spectrum of a film like these or of a defect.", "series": "O K edges: oxygen vacancies in amorphous In–Ga–Zn oxide (In:Ga:Zn = 1:4:1)", "cell": {"name": "cell 7, site 128", "atoms_with_no_defect": "In12 Ga48 Zn12 O102", "side_Å": 12.89, "film's_density_g/cm³": 5.53}, "charge": "0", "metals_about_the_vacant_site_in_the_perfect_film": "Ga3", "atoms_within_4_Å_of_the_defect_or_described_below,_by_their_numbers_in_this_cell,_xyz_in_Å": "the vacant site: 0.00 0.00 0.00; Ga 24: -0.86 -1.03 0.62; Ga 40: -0.82 1.33 0.02; Ga 34: 1.29 -0.65 -2.13; O 139: 0.43 2.53 -0.74; O 120: 0.24 -2.54 0.81; O 121: 2.22 0.71 -1.34; O 163: -0.98 1.70 1.98; O 100: -0.11 -1.86 -2.11; O 167: -2.00 -1.06 2.12; O 130: -2.25 1.84 -1.12; O 98: -2.22 -2.19 -0.31; O 82: 0.29 -0.55 3.37; O 99: 2.51 -1.26 1.99; Ga 21: 1.10 2.09 -2.52; Zn 64: 3.22 1.27 0.19; O 84: 0.62 0.51 -3.40; Ga 39: -1.96 -2.02 -2.20; Ga 47: -1.71 0.39 3.25; O 105: 2.54 -2.03 -1.93; Ga 53: 1.51 -2.79 2.09; Ga 36: 2.04 0.15 3.34; Ga 43: 0.25 2.70 2.88", "O": "atom 82", "is": "the most changed O within 4 Å", "neighbours_(and_how_many_O_each_metal_has)": "Ga at 1.84 Å (4 O), Ga at 1.89 Å (5 O), Ga at 2.22 Å (5 O)", "from_the_defect_Å": 3.43, "in_the_perfect_film": "Ga at 1.90 Å (4 O), Ga at 1.93 Å (4 O), Ga at 1.94 Å (5 O)", "moved_from_there_Å": 0.28, "initial-state_shift_in_r²SCAN_eV": -0.45, "of_which_the_change_from_the_perfect_film_eV": -0.89, "absorption_in_the_perfect_film": {"cross-section_in_Mb_at_every_0.5_eV_from_528_eV": {"r²SCAN, whole hole": "0.00 0.00 0.00 0.00 0.00 0.00 0.00 0.01 0.05 0.15 0.35 0.67 0.99 1.21 1.32 1.06 0.94 0.98 0.96 0.89 0.74 0.64 0.56 0.51 0.51 0.55 0.56 0.49 0.45 0.41 0.35 0.35 0.35 0.33 0.32 0.35 0.37 0.38 0.40 0.42 0.41", "r²SCAN, half a hole": "0.00 0.00 0.00 0.00 0.00 0.00 0.01 0.03 0.09 0.17 0.30 0.50 0.69 0.92 1.10 1.13 1.14 1.15 1.18 1.17 1.11 0.99 0.79 0.67 0.67 0.70 0.66 0.60 0.56 0.48 0.45 0.47 0.44 0.41 0.41 0.42 0.42 0.43 0.47 0.48 0.47", "LAK, whole hole": "0.00 0.00 0.00 0.00 0.00 0.00 0.00 0.01 0.05 0.17 0.38 0.69 0.94 1.14 1.26 1.04 0.93 0.97 0.94 0.83 0.69 0.60 0.52 0.49 0.51 0.55 0.54 0.47 0.44 0.41 0.36 0.34 0.34 0.32 0.32 0.33 0.36 0.38 0.39 0.41 0.41"}, "peaks_in_eV_(and_Mb)": {"r²SCAN, whole hole": "534.9 (1.32), 536.5 (0.99), 540.8 (0.56)", "r²SCAN, half a hole": "537.2 (1.19), 540.5 (0.70)", "LAK, whole hole": "534.9 (1.26), 536.5 (0.97), 540.7 (0.55)"}, "edge_eV": {"r²SCAN, whole hole": 532.77, "r²SCAN, half a hole": 532.84, "LAK, whole hole": 532.71}, "mean_energy_eV": {"r²SCAN, whole hole": 538.76, "r²SCAN, half a hole": 539.16, "LAK, whole hole": 538.76}}, "absorption_with_the_defect": {"cross-section_in_Mb_at_every_0.5_eV_from_528_eV": {"r²SCAN, whole hole": "0.00 0.00 0.00 0.00 0.00 0.01 0.04 0.11 0.22 0.40 0.66 0.83 0.97 0.89 0.77 0.82 0.84 0.81 0.80 0.77 0.79 0.84 0.81 0.70 0.65 0.62 0.54 0.43 0.38 0.37 0.38 0.39 0.37 0.32 0.31 0.35 0.40 0.38 0.34 0.33 0.32", "r²SCAN, half a hole": "0.00 0.00 0.00 0.00 0.01 0.03 0.07 0.12 0.21 0.38 0.54 0.70 0.83 0.80 0.82 0.90 0.91 0.93 0.94 0.95 0.98 1.00 0.97 0.90 0.91 0.89 0.74 0.56 0.50 0.52 0.52 0.48 0.41 0.37 0.39 0.45 0.45 0.41 0.39 0.37 0.37", "LAK, whole hole": "0.00 0.00 0.00 0.00 0.00 0.01 0.05 0.13 0.24 0.42 0.63 0.76 0.91 0.85 0.76 0.82 0.82 0.79 0.78 0.73 0.74 0.80 0.79 0.68 0.61 0.59 0.53 0.43 0.39 0.38 0.38 0.38 0.36 0.31 0.31 0.36 0.39 0.37 0.33 0.31 0.31"}, "peaks_in_eV_(and_Mb)": {"r²SCAN, whole hole": "534.1 (0.98), 535.8 (0.85), 538.6 (0.84), 546.1 (0.40)", "r²SCAN, half a hole": "534.1 (0.83), 538.5 (1.00), 545.7 (0.46)", "LAK, whole hole": "534.1 (0.92), 535.8 (0.83), 538.7 (0.81), 546.0 (0.39)"}, "edge_eV": {"r²SCAN, whole hole": 532.11, "r²SCAN, half a hole": 532.13, "LAK, whole hole": 532.05}, "mean_energy_eV": {"r²SCAN, whole hole": 538.63, "r²SCAN, half a hole": 539.0, "LAK, whole hole": 538.64}}, "change_from_the_perfect_film_eV": {"edge": {"r²SCAN, whole hole": -0.66, "r²SCAN, half a hole": -0.71, "LAK, whole hole": -0.65}, "mean energy": {"r²SCAN, whole hole": -0.13, "r²SCAN, half a hole": -0.16, "LAK, whole hole": -0.12}}, "run_times": ["r²SCAN ground state, with core levels and field gradients, in VASP, 2 runs (173 to 174 atoms): 875 to 881 s each on 16 vCPUs (AMD EPYC, Intel Xeon).", "r²SCAN single point with a core hole, and its absorption at that density, in VASP, 2 runs (173 to 174 atoms): 2,704 to 2,950 s each on 16 vCPUs (AMD EPYC).", "r²SCAN single point with half a core hole, and its absorption at that density, in VASP, 2 runs (173 to 174 atoms): 1,888 to 2,113 s each on 16 vCPUs (AMD EPYC, Intel Xeon).", "LAK single point with a core hole, and its absorption at that density, in VASP, 2 runs (173 to 174 atoms): 3,868 to 4,412 s each on 16 vCPUs (AMD EPYC).", "LAK ground state, with core levels and field gradients, in VASP, 2 runs (173 to 174 atoms): 673 to 1,466 s each on 16 vCPUs (AMD EPYC, Intel Xeon)."]}